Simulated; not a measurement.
{"formula": "La6Pd2PtN", "space_group": "P2_1/c", "property": "Bader charges", "method": {"name": "r²SCAN, with Bader's analysis of the density", "program": "our DFT code", "known_error": "In our tests on over 100 crystals, our DFT code's and VASP's mean charges of an element differed by 0.01 e in the median, and by about 0.3 e at most, in perchlorates, where our DFT code's match a calculation with all the electrons."}, "notes": ["A Bader charge is not an oxidation state: in a salt it's usually smaller, and in an alloy it also counts how the atoms share the space.", "Our own script averages the atoms' charges, and gives any maximum of the density on a bond between two like atoms of a non-metal or metalloid to those atoms.", "Electrons between the atoms, as in an electride, count as an atom's unless the density has a maximum there.", "The values leave out spin–orbit coupling."], "caution": "The crystal's structure or ground state is in some doubt; see the notes after the results.", "values": {"mean_charges_e": {"La": 1.21, "Pd": -1.81, "Pt": -1.8, "N": -1.84}, "mean_basin_volumes_Å3": {"La": 26.6, "Pd": 33.9, "Pt": 32.8, "N": 16.0}}, "structure": {"cell": {"a": 6.889, "b": 7.576, "c": 12.458, "beta": 121.9}, "sites": [["La", "4e", 0.1269, 0.0449, 0.2663], ["La", "4e", 0.259, 0.6647, 0.0665], ["La", "4e", 0.404, 0.2015, 0.0635], ["Pd", "4e", 0.3173, 0.1031, 0.7641], ["Pt", "2a", 0, 0, 0], ["N", "2d", 0.5, 0, 0.5]], "relaxed_in": "r²SCAN", "starting_structure": "a calculated one from the Alexandria database"}, "ground_state": {"method": "r²SCAN", "program": "our DFT code", "energy_above_hull_meV_per_atom": 59, "magnetic_order": "ferromagnetic", "kind_of_order_is_decided_in_this_method": false}, "notes_on_the_results": {"notes": ["The remaining notes are on the crystal's structure and ground state.", "The magnetic order is undecided, since a rougher run with opposed spins, which are slight within the atomic spheres, ended near or below parallel spins and wasn't followed up. DFT often gives a metal weak moments that the real one lacks, so this one's may not be real."]}, "run_times": {"this_property": ["Our DFT code, r²SCAN single point with Bader charges (20 atoms, 168 k-points, spin-polarised): 2.8 min on 16 vCPUs (AMD EPYC)."]}}